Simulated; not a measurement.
{"subject": "Diffusion of one In adatom at a B step (with a triangular microfacet) of Ir(111)", "series": ["Adatoms at a B step (with a triangular microfacet) of Ir(111), in which the adatom changes", "In adatoms at a B step (with a triangular microfacet) of metals' close-packed faces, in which the substrate's metal changes"], "substrate": "The cell has Ir₉₆ and one adatom, in 10.84 × 12.72 Å at 90°, and is 24.9 Å high. It was cut from the fcc crystal (a = 3.834 Å in r²SCAN+rVV10), with close-packed rows along x, and its lowest 48 atoms are held. The slab is the vicinal (3 3 2) face, whose straight steps have no kinks and lie only five or six rows apart. The clean slab was relaxed in each semilocal method, also from one random shake, which found nothing lower by over 0.02 eV. No other reconstruction was tried, whatever the real face does.", "method": {"r²SCAN+rVV10": "Plane-wave PAW in the DFT code, with a cutoff of 570 eV (the middle of a smooth one), 3 × 3 k-points centred on Γ, Gaussian smearing of 0.15 eV extrapolated to zero, and a dipole correction. Sites and saddles were run without spin, unless a test of each found a lower magnetic state. Each site and saddle is converged to 0.03 eV/Å on DFT's own forces, and each saddle's DFT curvature along its path is negative or nearly zero, unless a doubt says otherwise. Forces had an SCF tolerance of 1e-6 eV an atom, which is looser than the default. Each energy had the default, and the program's search for lower electronic states.", "PBEsol": "Converged in the same way at its own lattice constant (-0.1%), with a cutoff of 420 eV. Its points began at r²SCAN+rVV10's, and it had no search of its own for other sites or paths.", "RPBE": "Converged in the same way at its own lattice constant (+1.4%), with a cutoff of 420 eV. Its points began at r²SCAN+rVV10's, and it had no search of its own for other sites or paths.", "search": "The learned potential PET-MAD-S v1.6.0 and then PET-OMAD-S v1.0.0, corrected to this case's 27 r²SCAN+rVV10 points, proposed the structures. From 19 unlike places it found 7 sites and traced 4 paths between sites, and 3 exchanges with one surface atom, of which DFT followed the lowest if it came within about 0.6 eV of the hops. Every energy here is DFT's, but which sites a saddle joins, and the stability of each point in other directions, rest on that corrected potential. An exchange that DFT didn't follow can still end far below the adatom's lowest site.", "left_out": "The energies have no zero-point or thermal part, and no spin–orbit coupling. The cell is neutral, and the surface has no defects but those named."}, "known_errors": ["Against 5 measured barriers along steps, r²SCAN+rVV10's median error is 35% (0.27 eV), and against 10 measured Ehrlich–Schwoebel barriers it is 0.15 eV (120% of their mean size), with 0.68 eV the worst. PBEsol's are 39% and 136%, and RPBE's 30% and 98%. Always guessing the median measured value would err by 18% and 0.05 eV (44%), so both miss our marks. It was noticed afterwards that one measured descent probably counts from a trap at the step's brink. Counted so, r²SCAN+rVV10's median error falls to 0.10 eV (85%), which still misses. Real steps have kinks, at which descent can be easier. On flat faces, mostly of metals, r²SCAN+rVV10's barriers have a median error of 26% against 87 measurements, which misses our mark of 20%.", "Against 26 measured adsorption energies of metal atoms, nearly all on metals, r²SCAN+rVV10's median error is 26% (0.53 eV; always guessing the measured median gives 15%), and it binds too strongly in 21. That misses our mark of 10%.", "A harder search from other starts, begun on another potential, was made for 7 random cases of this sort (1 slower one had not ended, and may do worse). It changed none of 27 barriers by over 0.03 eV, and 1 more had a value in only one of the searches. Rearranged structures are only met by chance, and it met one over 0.1 eV below the usual search's lowest in none of those cases.", "In 4 random cases at steps, one more layer with a finer k-mesh and more vacuum changed barriers by a mean of 0.02 eV (4% of their mean size) and at most 0.05 eV, and adsorption energies by a mean of 0.01 eV (1% or less of their mean size) and at most 0.01 eV. It changed one case's Ehrlich–Schwoebel barriers by more, from +0.09 to -0.06 eV by a hop, and from -0.07 to -0.16 by exchange. Wider terraces weren't tried. "], "meanings": "An adsorption energy is from the clean slab and the free atom, and is negative where the atom binds. The terrace's hop runs along the step, between the first and second rows behind the edge's own. A barrier for descending counts from the lowest site at the brink, or from the terrace's if the brink has none. An Ehrlich–Schwoebel barrier is the descent's saddle less that of the terrace's hop. In an exchange the adatom takes the place of an atom of the edge, and pushes it out to the step's foot. Exchange on the terrace and along the foot isn't covered, though on some (100) faces it is the terrace's easier move.", "doubts": ["Some of these results are doubtful; see the notes after them."], "energies_eV": {"barrier for hopping on the terrace": {"r²SCAN+rVV10": 0.082, "PBEsol": 0.077, "RPBE": 0.042}, "barrier for hopping along the step's foot": {"r²SCAN+rVV10": 0.311, "PBEsol": 0.326, "RPBE": 0.213}, "barrier for descending by a hop": {"r²SCAN+rVV10": 0.162, "PBEsol": 0.175, "RPBE": 0.126}, "Ehrlich–Schwoebel barrier, by a hop": {"r²SCAN+rVV10": 0.047, "PBEsol": 0.024, "RPBE": 0.019}, "energy at the step's foot, from the terrace": {"r²SCAN+rVV10": -0.867, "PBEsol": -0.866, "RPBE": -0.581}, "adsorption energy at the step's foot": {"r²SCAN+rVV10": -4.554, "PBEsol": -4.488, "RPBE": -3.435}}, "agreement_between_methods": ["The barrier for hopping along the step's foot spans 0.113 eV among these 3 methods, or 40% of their mean size.", "The adsorption energy at the step's foot spans 1.119 eV among these 3 methods, or 27% of their mean size.", "They agree on the sign of each energy that more than one of them gives."], "rates_per_second": {"about": "At 25, 100, 250 and 400 °C, for crossing one copy of that saddle from the site that its barrier counts from, by transition-state theory with no tunnelling or recrossing. Every method takes r²SCAN+rVV10's prefactors, which treat the adatom alone, on a held slab, as a quantum harmonic oscillator. The prefactors haven't been checked against measurements, and an error of 0.1 eV in a barrier changes a rate 49-fold at 25 °C and 5.6-fold at 400 °C.", "hopping on the terrace": {"prefactor": "1.2e12, 1.2e12, 1.2e12, 1.2e12 (from vibrations of 1.5, 1.6 and 3.5 THz at the site, and 1.9 and 3.5 THz across the saddle)", "note": "The barrier is under 3 kT from 25 °C in PBEsol and RPBE, and from 100 °C in r²SCAN+rVV10. The motion is then no longer by separate hops, and the rate is only a scale.", "r²SCAN+rVV10": "5.0e10, 9.5e10, 2.0e11, 3.0e11", "PBEsol": "6.1e10, 1.1e11, 2.2e11, 3.2e11", "RPBE": "2.4e11, 3.3e11, 4.8e11, 5.9e11", "fastest_over_slowest": "4.7, 3.5, 2.4, 2"}, "hopping along the step's foot": {"prefactor": "1.7e12, 1.7e12, 1.7e12, 1.7e12 (from vibrations of 1.9, 3.3 and 3.9 THz at the site, and 3.5 and 4.1 THz across the saddle)", "r²SCAN+rVV10": "9.1e6, 1.0e8, 1.7e9, 7.8e9", "PBEsol": "5.1e6, 6.5e7, 1.2e9, 6.0e9", "RPBE": "4.1e8, 2.2e9, 1.5e10, 4.2e10", "fastest_over_slowest": "81, 34, 12, 7"}, "descending by a hop": {"prefactor": "1.1e12, 1.1e12, 1.1e12, 1.1e12 (from vibrations of 1.4, 1.8 and 3.8 THz at the site, and 2.3 and 4.0 THz across the saddle)", "note": "The barrier is under 3 kT from 250 °C in RPBE, and from 400 °C in r²SCAN+rVV10. The motion is then no longer by separate hops, and the rate is only a scale.", "r²SCAN+rVV10": "1.9e9, 6.9e9, 2.9e10, 6.5e10", "PBEsol": "1.2e9, 4.6e9, 2.2e10, 5.2e10", "RPBE": "7.9e9, 2.1e10, 6.5e10, 1.2e11", "fastest_over_slowest": "6.7, 4.6, 3, 2.3"}}, "sites_and_saddles_in_r²SCAN+rVV10": {"terrace site": {"nearest_neighbours_A": "2 Ir at 2.77, 1 Ir at 2.78", "distance_beyond_the_edge's_row_A": -3.81, "height_over_the_edge's_row_A": 2.33, "most_displaced_atom_of_the_slab": "Ir, by 0.07 Å", "adatom's_Bader_charge_e": 0.57, "adatom's_Hirshfeld_moment_muB": 0.0, "change_in_the_work_function_eV": -0.35, "atoms_around_the_adatom_A": "In 0.00 0.00 0.00; Ir 1.40 -0.37 -2.36; Ir -1.40 -0.37 -2.36; Ir 0.00 1.98 -1.95; Ir 0.00 -2.67 -2.78; Ir 2.72 1.94 -1.99; Ir -2.72 1.94 -1.99"}, "saddle on the terrace": {"energy_over_the_terrace_site_eV": 0.082, "nearest_neighbours_A": "1 Ir at 2.72, 1 Ir at 2.73", "distance_beyond_the_edge's_row_A": -3.38, "height_over_the_edge's_row_A": 2.42, "most_displaced_atom_of_the_slab": "Ir, by 0.06 Å", "adatom's_Bader_charge_e": 0.56, "adatom's_Hirshfeld_moment_muB": 0.0, "change_in_the_work_function_eV": -0.35, "adatom's_rough_share_of_the_motion_along_the_path": 0.99, "atoms_around_the_adatom_A": "In 0.00 0.00 0.00; Ir -0.63 -0.79 -2.53; Ir 0.76 1.55 -2.11; Ir -1.97 1.52 -2.13; Ir 2.12 -0.77 -2.53; Ir -0.61 3.76 -1.79; Ir -3.33 -0.76 -2.54"}, "site at the brink": {"energy_over_the_terrace_site_eV": -0.033, "nearest_neighbours_A": "2 Ir at 2.75, 1 Ir at 2.79", "distance_beyond_the_edge's_row_A": -0.59, "height_over_the_edge's_row_A": 2.31, "most_displaced_atom_of_the_slab": "Ir, by 0.04 Å", "adatom's_Bader_charge_e": 0.53, "adatom's_Hirshfeld_moment_muB": 0.0, "change_in_the_work_function_eV": -0.34, "atoms_around_the_adatom_A": "In 0.00 0.00 0.00; Ir -1.39 1.01 -2.15; Ir 1.39 1.01 -2.15; Ir 0.00 -1.26 -2.49; Ir -2.73 -1.25 -2.53; Ir 2.73 -1.25 -2.53"}, "saddle of the descent by a hop": {"energy_over_the_terrace_site_eV": 0.129, "nearest_neighbours_A": "2 Ir at 2.66", "distance_beyond_the_edge's_row_A": 1.24, "height_over_the_edge's_row_A": 1.92, "most_displaced_atom_of_the_slab": "Ir, by 0.08 Å", "adatom's_Bader_charge_e": 0.54, "adatom's_Hirshfeld_moment_muB": 0.0, "change_in_the_work_function_eV": -0.41, "adatom's_rough_share_of_the_motion_along_the_path": 0.99, "atoms_around_the_adatom_A": "In 0.00 0.00 0.00; Ir -1.43 -0.87 -2.07; Ir 1.43 -0.87 -2.07; Ir 0.00 -3.10 -2.46; Ir 0.00 0.43 -3.94; Ir 4.07 -0.89 -2.11; Ir -4.07 -0.89 -2.11"}, "site at the step's foot": {"energy_over_the_terrace_site_eV": -0.867, "nearest_neighbours_A": "1 Ir at 2.78, 4 Ir at 2.82", "distance_beyond_the_edge's_row_A": 2.48, "height_over_the_edge's_row_A": 0.2, "most_displaced_atom_of_the_slab": "Ir, by 0.09 Å", "adatom's_Bader_charge_e": 0.61, "adatom's_Hirshfeld_moment_muB": 0.0, "change_in_the_work_function_eV": -0.12, "atoms_around_the_adatom_A": "In 0.00 0.00 0.00; Ir 0.00 -1.12 -2.55; Ir 1.37 -2.39 -0.60; Ir -1.37 -2.39 -0.60; Ir 1.37 1.22 -2.14; Ir -1.37 1.22 -2.14; Ir 2.73 -1.08 -2.47; Ir -2.73 -1.08 -2.47; Ir 0.00 3.51 -1.77"}, "saddle along the step's foot": {"energy_over_the_terrace_site_eV": -0.556, "nearest_neighbours_A": "1 Ir at 2.62, 1 Ir at 2.63", "distance_beyond_the_edge's_row_A": 2.56, "height_over_the_edge's_row_A": 0.36, "most_displaced_atom_of_the_slab": "Ir, by 0.08 Å", "adatom's_Bader_charge_e": 0.64, "adatom's_Hirshfeld_moment_muB": 0.0, "change_in_the_work_function_eV": -0.2, "adatom's_rough_share_of_the_motion_along_the_path": 0.99, "atoms_around_the_adatom_A": "In 0.00 0.00 0.00; Ir 0.00 -2.51 -0.75; Ir 0.00 1.21 -2.34; Ir 1.36 -1.14 -2.64; Ir -1.36 -1.14 -2.64; Ir 2.72 -2.47 -0.78; Ir -2.72 -2.47 -0.78; Ir 2.72 1.17 -2.36; Ir -2.72 1.17 -2.36; Ir 1.36 3.46 -1.95; Ir -1.37 3.46 -1.95"}}, "clean_surface": {"work_function_eV": {"r²SCAN+rVV10": 5.41, "PBEsol": 5.41, "RPBE": 5.15}}, "free_atom": {"moment_muB": {"r²SCAN+rVV10": 1.0, "PBEsol": 1.0, "RPBE": 1.0}}, "notes_on_the_results": {"doubts": ["For the terrace site, saddle on the terrace, saddle of the descent by a hop, site at the step's foot, saddle along the step's foot and clean slab, the program warned in r²SCAN+rVV10 that it couldn't rule out a lower magnetic state."]}, "run_times": ["r²SCAN+rVV10 relaxation of a bulk metal in the DFT code (1 atoms): 12 s on 8 vCPUs (AMD EPYC).", "r²SCAN+rVV10 relaxation of a clean slab (96 atoms): 2,454 s on 16 vCPUs (AMD EPYC).", "search for sites and paths on the learned potential PET-MAD-S v1.6.0 (97 atoms): 233 s on 8 vCPUs (Intel Xeon).", "r²SCAN+rVV10 single points that steer the search in the DFT code, 3 runs (97 atoms): 23 s each on one H100.", "search for sites and paths on the learned potential PET-OMAD-S v1.0.0, corrected to the DFT points so far, 2 runs (97 atoms): 165 to 229 s each on 8 vCPUs (Intel Xeon).", "r²SCAN+rVV10 points that settle a minimum, and its search for lower states, in the DFT code, 3 runs (97 atoms): 114 to 119 s each on one H100.", "r²SCAN+rVV10 points that settle a saddle, and its search for lower states, in the DFT code, 3 runs (97 atoms): 119 to 127 s each on one H100.", "r²SCAN+rVV10 single point of a clean slab, with the search for lower states, in the DFT code (96 atoms): 2,422 s on 16 vCPUs (AMD EPYC).", "r²SCAN+rVV10 states of a free atom in the DFT code (1 atoms): 224 s on 8 vCPUs (AMD EPYC).", "r²SCAN+rVV10 single points for the adatom's vibrations in the DFT code, 6 runs (97 atoms): 34 to 42 s each on one H100.", "PBEsol relaxation of a bulk metal in the DFT code (1 atoms): 8 s on 8 vCPUs (AMD EPYC).", "PBEsol relaxation of a clean slab, 2 runs (96 atoms): 67 to 348 s each on 16 vCPUs (AMD EPYC).", "PBEsol single point of a clean slab, with the search for lower states, in the DFT code (96 atoms): 370 s on 16 vCPUs (AMD EPYC).", "PBEsol states of a free atom in the DFT code (1 atoms): 49 s on 8 vCPUs (AMD EPYC).", "PBEsol points that settle a minimum, and its search for lower states, in the DFT code, 3 runs (97 atoms): 28 to 36 s each on one H100.", "PBEsol points that settle a saddle, and its search for lower states, in the DFT code, 3 runs (97 atoms): 32 s each on one H100.", "RPBE relaxation of a bulk metal in the DFT code (1 atoms): 9 s on 8 vCPUs (AMD EPYC).", "RPBE relaxation of a clean slab, 2 runs (96 atoms): 52 to 372 s each on 16 vCPUs (AMD EPYC).", "RPBE single point of a clean slab, with the search for lower states, in the DFT code (96 atoms): 360 s on 16 vCPUs (AMD EPYC).", "RPBE states of a free atom in the DFT code (1 atoms): 86 s on 8 vCPUs (AMD EPYC).", "RPBE points that settle a minimum, and its search for lower states, in the DFT code, 3 runs (97 atoms): 32 to 49 s each on one H100.", "RPBE points that settle a saddle, and its search for lower states, in the DFT code, 3 runs (97 atoms): 33 to 36 s each on one H100."]}